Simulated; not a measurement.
{"formula": "SrInAlTe4", "space_group": "P4/nbm", "property": "Seebeck coefficient against doping and temperature", "of": {"carriers": "electrons"}, "method": {"name": "Boltzmann equation at a constant relaxation time, on r²SCAN's bands with spin–orbit coupling and without rVV10", "program": "The DFT code and BoltzTraP2 26.3.1", "known_error": "In our tests on 18 doped crystals with gaps under 1 eV in r²SCAN, it missed 76 measured coefficients by 24 μV/K in the median, and nine in ten by under 100. Our checks add no k-points between the lines that a note describes, so a value can occasionally be off by several times what they show, above all where many bands cross near an edge, as in a supercell."}, "notes": ["Each mass is that of one parabolic band with as many electrons and the same conductivity or Seebeck coefficient. Those are of the electrons alone, and count the undoped crystal's own among them.", "The values without an axis are for grains of all orientations side by side.", "While one sign of carrier conducts, the coefficient depends on how the relaxation time changes with energy, and not on its length. The second set of values has scattering in proportion to the density of states, which in doped crystals missed measurements by more, nearly always falling short, and sometimes had the wrong sign.", "Doping only moves the Fermi level in the static crystal's bands, which is crude at 10²¹ per cm³. Phonon drag and polarons are left out, and whether the crystal can be so doped or so heated isn't calculated.", "The remaining notes are on the crystal's structure and ground state.", "Without spin–orbit coupling, a narrow gap in r²SCAN+rVV10 of a compound of Sb, Te, Hg or Tl can be too wide as well as too narrow.", "With spin–orbit coupling a gap in r²SCAN+rVV10 is usually too narrow, so it needn't be nearer the real one than the gap without."], "caution": "Some of these results are doubtful; see the notes after them.", "structure": {"origin_choice": 2, "cell": {"a": 8.339, "c": 7.005}, "sites": [["Sr", "2a", 0.25, 0.25, 0], ["In", "2d", 0.75, 0.25, 0.5], ["Al", "2c", 0.75, 0.25, 0], ["Te", "8m", 0.073, 0.927, 0.2329]], "relaxed_in": "r²SCAN+rVV10", "starting_structure": "a calculated one, made by putting other elements into a structure from the Materials Project or the Crystallography Open Database and relaxing it with the learned potential PET-OMat"}, "values": {"net_doping_per_cm3": [1e+18, 1e+19, 1e+20, 1e+21], "seebeck_coefficient_microvolt_per_K": {"300 K": [-325, -146, -52, null], "600 K": [-426, -237, -104, null], "900 K": [-489, -307, -153, null]}, "seebeck_coefficient_with_scattering_by_density_of_states_microvolt_per_K": {"300 K": [-278, -106, -18, null], "600 K": [-362, -173, -35, null], "900 K": [-413, -222, -61, null]}, "seebeck_coefficient_by_axis_microvolt_per_K": {"a": {"300 K": [-323, -144, -53, null], "600 K": [-425, -236, -104, null], "900 K": [-485, -306, -151, null]}, "c": {"300 K": [-326, -148, -50, null], "600 K": [-428, -238, -104, null], "900 K": [-492, -308, -154, null]}}, "conductivity_over_relaxation_time_1e18_per_ohm_m_s": {"300 K": [0.11, 1.1, 10, null], "600 K": [0.11, 1.1, 10, null], "900 K": [0.11, 1.0, 9.5, null]}, "conductivity_over_relaxation_time_by_axis_1e18_per_ohm_m_s": {"a": {"300 K": [0.077, 0.75, 6.9, null], "600 K": [0.073, 0.72, 6.7, null], "900 K": [0.071, 0.68, 6.3, null]}, "c": {"300 K": [0.19, 1.9, 17, null], "600 K": [0.18, 1.8, 17, null], "900 K": [0.18, 1.7, 16, null]}}, "undoped_seebeck_coefficient_microvolt_per_K": {"600 K": -509, "900 K": -378}, "undoped_seebeck_coefficient_with_scattering_by_density_of_states_microvolt_per_K": {"600 K": -821, "900 K": -551}, "undoped_seebeck_coefficient_by_axis_microvolt_per_K": {"a": {"600 K": -405, "900 K": -311}, "c": {"600 K": -603, "900 K": -436}}, "undoped_conductivity_over_relaxation_time_1e18_per_ohm_m_s": {"600 K": 0.00048, "900 K": 0.021}, "undoped_conductivity_over_relaxation_time_by_axis_1e18_per_ohm_m_s": {"a": {"600 K": 0.00035, "900 K": 0.015}, "c": {"600 K": 0.00076, "900 K": 0.033}}, "undoped_carriers_of_each_sign_per_cm3": {"600 K": 3600000000000000.0, "900 K": 1.6e+17}, "fermi_level_above_the_conduction_band_bottom_eV": {"300 K": [-0.03, 0.05, 0.25, null], "600 K": [-0.12, 0.01, 0.23, null], "900 K": [-0.23, -0.05, 0.2, null]}, "conductivity_mass_in_electron_masses": {"300 K": [0.25, 0.25, 0.27, null], "600 K": [0.26, 0.26, 0.28, null], "900 K": [0.27, 0.27, 0.3, null]}, "seebeck_mass_in_electron_masses": {"300 K": [0.27, 0.27, 0.38, null], "600 K": [0.3, 0.31, 0.41, null], "900 K": [0.35, 0.36, 0.45, null]}, "highest_power_factor_over_relaxation_time_1e10_W_per_m_K2_s": {"300 K": 4.9, "600 K": 17, "900 K": 30}, "doping_at_that_power_factor_per_cm3": {"300 K": 4e+20, "600 K": 5e+20, "900 K": 4e+20}, "seebeck_coefficient_at_that_power_factor_microvolt_per_K": {"300 K": -37, "600 K": -66, "900 K": -95}, "with_a_coefficient_of_at_least_100_microvolt_per_K": {"highest_power_factor_over_relaxation_time_1e10_W_per_m_K2_s": {"300 K": 2.4, "600 K": 11, "900 K": 30}, "doping_at_that_power_factor_per_cm3": {"300 K": 2e+19, "600 K": 1e+20, "900 K": 4e+20}, "seebeck_coefficient_at_that_power_factor_microvolt_per_K": {"300 K": -118, "600 K": -100, "900 K": -101}}, "gap_of_these_bands_eV": 0.98}, "ground_state": {"method": "r²SCAN+rVV10", "program": "dft", "energy_above_hull_meV_per_atom": 0, "magnetic_order": "none"}, "notes_on_the_results": {"notes": ["The undoped crystal's own electrons and holes change the coefficient by 10 μV/K or more up to 10¹⁸ per cm³ at 900 K, and the second set's often at heavier doping and lower temperature too. Those values hang on the gap, and on giving electrons and holes the same relaxation time. r²SCAN usually makes a gap too narrow. HSE06 gives these bands a gap of 1.27 eV.", "The bands have a gap of 0.98 eV, against a gap of 1.13 eV without spin–orbit coupling.", "Within 0.3 eV of their bottom, the conduction bands have minima at Z (one valley) and at Γ (one valley, 0.17 eV higher). Valleys with a barrier of under 15 meV between them count as one. Where two bands cross, the interpolation can make the crossing look like a valley.", "The sums count the calculated bands' states within 1.2 eV of the band edges, with BoltzTraP2's limit on the Fermi function's argument (fd._FD_XMAX) set to 60. For the second set, our script finds the mean squared velocity at each energy in bins of 0.005 meV, on up to eight randomly shifted k-meshes.", "BoltzTraP2 interpolated the bands from 358 k-points that symmetry leaves distinct, and misses further points near the edges by about 1 meV. The crystal's lattice planes lie up to 8.3 Å apart, so each k-point near a band edge was put on a line of 16 across the zone, at right angles to those planes. As a check, the sums were repeated with lines of half as many, with other random shifts. That changes the given tables of Seebeck coefficients and conductivities by 2% or less, with a coefficient's size taken as at least 86 μV/K and at most 500.", "The undoped values hang on the gap, and the coefficient above all on the assumption that electrons and holes have the same relaxation time. At 600 K they hold only for a perfect crystal, since a real one's defects can outnumber so few carriers. At 300 K so few carriers cross the gap that they aren't given.", "A null Seebeck coefficient at one doping is where the Fermi level would lie over 0.5 eV beyond the gap, which wasn't calculated.", "The highest power factor is sought among the dopings of 10¹⁷ to 10²¹ per cm³ that give the coefficient the carriers' own sign, and leave the Fermi level within 0.5 eV of the gap. At 300, 600 and 900 K its coefficient is under 100 μV/K in size, so the carriers' own conduction of heat would leave a poor thermoelectric."]}, "run_times": {"this_property": ["r²SCAN single point, 2 runs (14 atoms): 10 s (24 k-points) and 27 s (96 k-points) on 4 vCPUs (AMD EPYC).", "r²SCAN single point with band energies (14 atoms, 24 k-points, bands at 35 k-points): 10 s on 16 vCPUs (AMD EPYC).", "r²SCAN single point with band energies (14 atoms, 24 k-points, bands at 31 k-points): 33 s on 4 vCPUs (AMD EPYC).", "r²SCAN+SOC single point with band energies, 3 runs (14 atoms, 24 k-points): from 18 s (bands at 18 k-points) to 99 s (bands at 85 k-points) on 16 vCPUs, summing to 3.3 min.", "r²SCAN+SOC single point with band energies (14 atoms, 24 k-points, bands at 222 k-points): 2.7 min on 16 vCPUs (Intel Xeon).", "BoltzTraP2, band interpolation and Boltzmann transport, 2 runs (14 atoms, 10 bands): 9 s (358 irreducible k-points) and 10 s (277 irreducible k-points) on 4 vCPUs (AMD EPYC).", "BoltzTraP2, band interpolation and search for valleys (14 atoms, 10 bands, 142 irreducible k-points): 2 s on 4 vCPUs (Intel Xeon).", "Together these used 1.8 vCPU-hours."]}}